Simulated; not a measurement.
{"material": "Al₀.₃₇₅Ga₀.₆₂₅N/Al₀.₇₅Ga₀.₂₅N on Al₀.₅₆₂₅Ga₀.₄₃₇₅N(0001)", "family": "junctions of wurtzite nitrides and oxides", "design": {"substrate": "Al0.5625Ga0.4375N", "face": "0001", "first": "Al0.375Ga0.625N", "second": "Al0.75Ga0.25N"}, "junction": "Al₀.₃₇₅Ga₀.₆₂₅N/Al₀.₇₅Ga₀.₂₅N on Al₀.₅₆₂₅Ga₀.₄₃₇₅N(0001)", "substrate": "Al0.5625Ga0.4375N", "face": "0001", "method": "VASP. Each layer is strained to the substrate's lattice and relaxed in r²SCAN+rVV10. Its band edges are HSE06's, plus the shift that spin–orbit coupling gives the valence edge in r²SCAN. A superlattice of the two, relaxed in r²SCAN, lines them up. An alloy's conduction edge is the centre of its lowest unfolded valley.", "check_against_measurements": {"summary": "Against ten measured wurtzite junctions, all with GaN or ZnO as one side, changes in the barrier for holes were worse than predicting none. That comes from ScAlN on GaN, which missed a second-hand value (Jin et al., 2020, as quoted by Lonergan et al., 2026) by 0.79 eV. Our DFT code gives the same barrier within 0.01, and the cause is unchecked. Scandium was left out of these rules after that was seen. The other nine missed by 0.07 on average, where their measured barriers average only 0.11 and none is over 0.25, so they miss the bar too. Of four barriers for electrons, two came out at about half the measured value, and one at over twice it. Larger barriers are unchecked, and the gaps weren't scored.", "properties": {"barrier for electrons": {"bar": "missed, with only four measured junctions against the six needed, which were 0.18 eV off on barriers that average 0.33", "least_change_taken_as_resolved": "0.35 eV"}, "barrier for holes": {"bar": "missed, with an error in a change of 0.25 eV, or 0.09 without one junction with scandium, where predicting no change has 0.17 and the bar is half of that", "least_change_taken_as_resolved": "0.35 eV"}}, "failed": {"barrier for holes, counting one junction with scandium, which was then left out of the family": "an error in a change of 0.25 eV, against a bar of 0.09 and 0.17 for predicting no change"}}, "limits": "The atoms are at rest and the interfaces abrupt. Each layer is taken as coherent and uniform, whether or not it could be grown so. This method's gaps are mostly too small, by up to about 0.3 eV in cubic III–V compounds, 0.5 in cubic II–VI ones and 0.9 in ZnO, so it can close a narrow gap that is really open. On this polar face the layers' polarisation gives them fields. The barriers are the steps at the interfaces, without those. An alloy's small cell can split its top valence bands without any strain, which lifts its valence edge. The small cell also mixes the valleys, so the conduction edge can lie 0.3 eV above the cell's lowest level, and is then uncertain by about 0.1. The line-up is the mean over two cuts of the alloy's cell, of which the first is shown.", "definition": "A barrier is the step in energy that a carrier meets in passing from the first layer into the second, as the mean of the superlattice's two interfaces. For electrons it is the second layer's conduction edge less the first's, and for holes the first layer's valence edge less the second's.", "barriers_eV": {"HSE06": {"electrons": 0.505, "holes": 0.247}, "HSE06 with spin–orbit coupling": {"electrons": 0.505, "holes": 0.247}}, "alignment_as_calculated": "of type I, with both carriers in the first layer, though its smaller barrier is near enough to zero for the method's error to change the type", "fields_along_0001_in_the_superlattices_layers_MV_per_cm": [-2.2, 2.5], "first_layer": {"material": "Al0.375Ga0.625N", "cell": "one special quasirandom structure of 32 atoms", "unstrained_a_by_Vegards_law_A": 3.152, "mean_strain_in_plane_percent": -0.48, "strain_along_growth_axis_percent": 0.4, "mean_tensile_stress_in_plane_GPa": -2.0, "mean_bond_lengths_A": {"Al–N": 1.891, "Ga–N": 1.94}, "band_gap_eV": {"HSE06": 4.075, "HSE06 with spin–orbit coupling": 4.073}, "HSE06_valleys_above_conduction_edge_eV": {"Γ": [0.0], "U": [1.61, 1.61, 1.61], "K": [2.16], "M": [2.55, 2.54, 2.55]}, "r2SCAN_splitting_of_top_two_valence_bands_by_strain_and_the_cells_low_symmetry_eV": 0.018, "structure_before_relaxing": {"cell_A": [[6.274, 0.0, 0.0], [-3.137, 5.433, 0.0], [0.0, 0.0, 10.233]], "symbols": ["Al", "N", "Ga", "N", "Ga", "N", "Al", "N", "Ga", "N", "Al", "N", "Ga", "N", "Ga", "N", "Ga", "N", "Ga", "N", "Ga", "N", "Al", "N", "Ga", "N", "Ga", "N", "Al", "N", "Al", "N"], "positions_A": [[-0.0, 1.811, 1.279], [-0.0, 1.811, 3.198], [1.568, 0.906, 3.837], [1.568, 0.906, 0.64], [-0.0, 1.811, 6.396], [-0.0, 1.811, 8.315], [1.568, 0.906, 8.954], [1.568, 0.906, 5.756], [-1.568, 4.528, 1.279], [-1.568, 4.528, 3.198], [-0.0, 3.622, 3.837], [-0.0, 3.622, 0.64], [-1.568, 4.528, 6.396], [-1.568, 4.528, 8.315], [-0.0, 3.622, 8.954], [-0.0, 3.622, 5.756], [3.137, 1.811, 1.279], [3.137, 1.811, 3.198], [4.706, 0.906, 3.837], [4.706, 0.906, 0.64], [3.137, 1.811, 6.396], [3.137, 1.811, 8.315], [4.706, 0.906, 8.954], [4.706, 0.906, 5.756], [1.568, 4.528, 1.279], [1.568, 4.528, 3.198], [3.137, 3.622, 3.837], [3.137, 3.622, 0.64], [1.568, 4.528, 6.396], [1.568, 4.528, 8.315], [3.137, 3.622, 8.954], [3.137, 3.622, 5.756]]}, "structure_after_relaxing": {"cell_A": [[6.274, 0.0, 0.0], [-3.137, 5.433, 0.0], [0.0, 0.0, 10.244]], "symbols": ["Al", "N", "Ga", "N", "Ga", "N", "Al", "N", "Ga", "N", "Al", "N", "Ga", "N", "Ga", "N", "Ga", "N", "Ga", "N", "Ga", "N", "Al", "N", "Ga", "N", "Ga", "N", "Al", "N", "Al", "N"], "positions_A": [[-0.002, 1.808, 1.263], [-0.003, 1.85, 3.165], [1.563, 0.91, 3.827], [1.53, 0.924, 0.616], [-0.001, 1.815, 6.411], [0.001, 1.773, 8.358], [1.565, 0.906, 8.967], [1.57, 0.909, 5.768], [-1.572, 4.528, 1.27], [-1.537, 4.506, 3.223], [0.003, 3.616, 3.833], [0.002, 3.584, 0.659], [-1.562, 4.526, 6.409], [-1.598, 4.549, 8.363], [0.005, 3.623, 8.962], [0.036, 3.639, 5.738], [3.139, 1.812, 1.243], [3.14, 1.813, 3.189], [4.71, 0.907, 3.839], [4.744, 0.921, 0.606], [3.138, 1.809, 6.435], [3.137, 1.808, 8.397], [4.709, 0.9, 8.955], [4.704, 0.868, 5.79], [1.571, 4.531, 1.271], [1.536, 4.509, 3.217], [3.134, 3.623, 3.85], [3.134, 3.629, 0.584], [1.563, 4.526, 6.406], [1.598, 4.548, 8.306], [3.131, 3.627, 8.942], [3.103, 3.638, 5.801]]}}, "second_layer": {"material": "Al0.75Ga0.25N", "cell": "one special quasirandom structure of 32 atoms", "unstrained_a_by_Vegards_law_A": 3.122, "mean_strain_in_plane_percent": 0.48, "strain_along_growth_axis_percent": -0.12, "mean_tensile_stress_in_plane_GPa": 2.5, "mean_bond_lengths_A": {"Al–N": 1.896, "Ga–N": 1.947}, "band_gap_eV": {"HSE06": 4.827, "HSE06 with spin–orbit coupling": 4.826}, "HSE06_valleys_above_conduction_edge_eV": {"Γ": [0.0], "U": [1.17, 1.18, 1.17], "K": [1.5], "M": [1.92, 1.94, 1.92]}, "r2SCAN_splitting_of_top_two_valence_bands_by_strain_and_the_cells_low_symmetry_eV": 0.147, "structure_before_relaxing": {"cell_A": [[6.274, 0.0, 0.0], [-3.137, 5.433, 0.0], [0.0, 0.0, 10.017]], "symbols": ["Al", "N", "Al", "N", "Al", "N", "Ga", "N", "Al", "N", "Ga", "N", "Al", "N", "Al", "N", "Al", "N", "Al", "N", "Al", "N", "Ga", "N", "Al", "N", "Al", "N", "Ga", "N", "Al", "N"], "positions_A": [[-0.0, 1.811, 1.252], [-0.0, 1.811, 3.13], [1.568, 0.906, 3.756], [1.568, 0.906, 0.626], [-0.0, 1.811, 6.261], [-0.0, 1.811, 8.139], [1.568, 0.906, 8.765], [1.568, 0.906, 5.635], [-1.568, 4.528, 1.252], [-1.568, 4.528, 3.13], [-0.0, 3.622, 3.756], [-0.0, 3.622, 0.626], [-1.568, 4.528, 6.261], [-1.568, 4.528, 8.139], [-0.0, 3.622, 8.765], [-0.0, 3.622, 5.635], [3.137, 1.811, 1.252], [3.137, 1.811, 3.13], [4.706, 0.906, 3.756], [4.706, 0.906, 0.626], [3.137, 1.811, 6.261], [3.137, 1.811, 8.139], [4.706, 0.906, 8.765], [4.706, 0.906, 5.635], [1.568, 4.528, 1.252], [1.568, 4.528, 3.13], [3.137, 3.622, 3.756], [3.137, 3.622, 0.626], [1.568, 4.528, 6.261], [1.568, 4.528, 8.139], [3.137, 3.622, 8.765], [3.137, 3.622, 5.635]]}, "structure_after_relaxing": {"cell_A": [[6.274, 0.0, 0.0], [-3.137, 5.433, 0.0], [0.0, 0.0, 10.034]], "symbols": ["Al", "N", "Al", "N", "Al", "N", "Ga", "N", "Al", "N", "Ga", "N", "Al", "N", "Al", "N", "Al", "N", "Al", "N", "Al", "N", "Ga", "N", "Al", "N", "Al", "N", "Ga", "N", "Al", "N"], "positions_A": [[0.001, 1.814, 1.25], [0.003, 1.772, 3.14], [1.569, 0.903, 3.745], [1.571, 0.908, 0.692], [0.001, 1.806, 6.243], [-0.001, 1.849, 8.136], [1.571, 0.908, 8.768], [1.568, 0.901, 5.655], [-1.571, 4.525, 1.238], [-1.604, 4.548, 3.13], [-0.002, 3.623, 3.741], [-0.003, 3.62, 0.648], [-1.574, 4.528, 6.255], [-1.572, 4.489, 8.158], [-0.007, 3.62, 8.774], [-0.034, 3.605, 5.687], [3.135, 1.816, 1.261], [3.134, 1.812, 3.161], [4.706, 0.906, 3.733], [4.703, 0.91, 0.703], [3.137, 1.813, 6.229], [3.137, 1.853, 8.124], [4.703, 0.914, 8.781], [4.707, 0.941, 5.633], [1.571, 4.522, 1.234], [1.603, 4.544, 3.133], [3.139, 3.622, 3.737], [3.14, 3.616, 0.644], [1.575, 4.528, 6.26], [1.57, 4.49, 8.217], [3.143, 3.618, 8.777], [3.173, 3.606, 5.63]]}}, "superlattice_before_relaxing": {"cell_A": [[6.274, 0.0, 0.0], [-3.137, 5.433, 0.0], [0.0, 0.0, 30.418]], "symbols": ["Al", "N", "Ga", "N", "Ga", "N", "Al", "N", "Ga", "N", "Al", "N", "Ga", "N", "Ga", "N", "Ga", "N", "Ga", "N", "Ga", "N", "Al", "N", "Ga", "N", "Ga", "N", "Al", "N", "Al", "N", "Al", "N", "Ga", "N", "Ga", "N", "Al", "N", "Ga", "N", "Ga", "N", "Ga", "N", "Ga", "N", "Al", "N", "Al", "N", "Al", "N", "Ga", "N", "Al", "N", "Ga", "N", "Al", "N", "Al", "N", "Al", "N", "Al", "N", "Al", "N", "Ga", "N", "Al", "N", "Al", "N", "Ga", "N", "Al", "N", "Al", "N", "Al", "N", "Al", "N", "Ga", "N", "Al", "N", "Al", "N", "Al", "N", "Al", "N"], "positions_A": [[-0.002, 1.808, 1.263], [-0.003, 1.85, 3.165], [1.563, 0.91, 3.827], [1.53, 0.924, 0.616], [-0.001, 1.815, 6.411], [0.001, 1.773, 8.358], [1.565, 0.906, 8.967], [1.57, 0.909, 5.768], [-1.572, 4.528, 1.27], [-1.537, 4.506, 3.223], [0.003, 3.616, 3.833], [0.002, 3.584, 0.659], [-1.562, 4.526, 6.409], [-1.598, 4.549, 8.363], [0.005, 3.623, 8.962], [0.036, 3.639, 5.738], [3.139, 1.812, 1.243], [3.14, 1.813, 3.189], [4.71, 0.907, 3.839], [4.744, 0.921, 0.606], [3.138, 1.809, 6.435], [3.137, 1.808, 8.397], [4.709, 0.9, 8.955], [4.704, 0.868, 5.79], [1.571, 4.531, 1.271], [1.536, 4.509, 3.217], [3.134, 3.623, 3.85], [3.134, 3.629, 0.584], [1.563, 4.526, 6.406], [1.598, 4.548, 8.306], [3.131, 3.627, 8.942], [3.103, 3.638, 5.801], [-0.002, 1.808, 11.508], [-0.003, 1.85, 13.409], [1.563, 0.91, 14.072], [1.53, 0.924, 10.86], [-1.572, 4.528, 11.514], [-1.537, 4.506, 13.467], [0.003, 3.616, 14.077], [0.002, 3.584, 10.903], [3.139, 1.812, 11.487], [3.14, 1.813, 13.433], [4.71, 0.907, 14.083], [4.744, 0.921, 10.85], [1.571, 4.531, 11.515], [1.536, 4.509, 13.461], [3.134, 3.623, 14.095], [3.134, 3.629, 10.828], [0.001, 1.814, 16.616], [0.003, 1.772, 18.506], [1.569, 0.903, 19.111], [1.571, 0.908, 16.059], [0.001, 1.806, 21.609], [-0.001, 1.849, 23.502], [1.571, 0.908, 24.135], [1.568, 0.901, 21.022], [-1.571, 4.525, 16.604], [-1.604, 4.548, 18.496], [-0.002, 3.623, 19.107], [-0.003, 3.62, 16.015], [-1.574, 4.528, 21.621], [-1.572, 4.489, 23.525], [-0.007, 3.62, 24.14], [-0.034, 3.605, 21.053], [3.135, 1.816, 16.627], [3.134, 1.812, 18.527], [4.706, 0.906, 19.1], [4.703, 0.91, 16.069], [3.137, 1.813, 21.595], [3.137, 1.853, 23.491], [4.703, 0.914, 24.148], [4.707, 0.941, 21.0], [1.571, 4.522, 16.601], [1.603, 4.544, 18.499], [3.139, 3.622, 19.103], [3.14, 3.616, 16.011], [1.575, 4.528, 21.626], [1.57, 4.49, 23.583], [3.143, 3.618, 24.143], [3.173, 3.606, 20.996], [0.001, 1.814, 26.651], [0.003, 1.772, 28.54], [1.569, 0.903, 29.146], [1.571, 0.908, 26.093], [-1.571, 4.525, 26.639], [-1.604, 4.548, 28.53], [-0.002, 3.623, 29.142], [-0.003, 3.62, 26.049], [3.135, 1.816, 26.661], [3.134, 1.812, 28.561], [4.706, 0.906, 29.134], [4.703, 0.91, 26.104], [1.571, 4.522, 26.635], [1.603, 4.544, 28.534], [3.139, 3.622, 29.138], [3.14, 3.616, 26.045]]}, "superlattice_after_relaxing": {"cell_A": [[6.274, 0.0, 0.0], [-3.137, 5.433, 0.0], [0.0, 0.0, 30.418]], "symbols": ["Al", "N", "Ga", "N", "Ga", "N", "Al", "N", "Ga", "N", "Al", "N", "Ga", "N", "Ga", "N", "Ga", "N", "Ga", "N", "Ga", "N", "Al", "N", "Ga", "N", "Ga", "N", "Al", "N", "Al", "N", "Al", "N", "Ga", "N", "Ga", "N", "Al", "N", "Ga", "N", "Ga", "N", "Ga", "N", "Ga", "N", "Al", "N", "Al", "N", "Al", "N", "Ga", "N", "Al", "N", "Ga", "N", "Al", "N", "Al", "N", "Al", "N", "Al", "N", "Al", "N", "Ga", "N", "Al", "N", "Al", "N", "Ga", "N", "Al", "N", "Al", "N", "Al", "N", "Al", "N", "Ga", "N", "Al", "N", "Al", "N", "Al", "N", "Al", "N"], "positions_A": [[-0.001, 1.807, 1.266], [-0.002, 1.85, 3.172], [1.563, 0.91, 3.832], [1.531, 0.924, 0.62], [-0.001, 1.816, 6.418], [0.0, 1.773, 8.37], [1.565, 0.907, 8.971], [1.57, 0.909, 5.779], [-1.571, 4.53, 1.274], [-1.536, 4.507, 3.233], [0.003, 3.616, 3.836], [-0.0, 3.583, 0.668], [-1.562, 4.526, 6.415], [-1.598, 4.549, 8.374], [0.005, 3.623, 8.967], [0.036, 3.639, 5.747], [3.139, 1.811, 1.248], [3.14, 1.813, 3.199], [4.711, 0.907, 3.842], [4.743, 0.924, 0.615], [3.139, 1.809, 6.437], [3.136, 1.808, 8.406], [4.709, 0.9, 8.959], [4.705, 0.868, 5.8], [1.571, 4.532, 1.27], [1.536, 4.509, 3.223], [3.134, 3.624, 3.854], [3.138, 3.627, 0.598], [1.563, 4.527, 6.411], [1.598, 4.549, 8.315], [3.13, 3.627, 8.946], [3.103, 3.639, 5.811], [-0.002, 1.807, 11.509], [-0.001, 1.849, 13.414], [1.563, 0.91, 14.082], [1.53, 0.924, 10.867], [-1.573, 4.529, 11.514], [-1.536, 4.508, 13.472], [-0.001, 3.614, 14.08], [0.002, 3.584, 10.913], [3.138, 1.811, 11.489], [3.138, 1.811, 13.438], [4.71, 0.91, 14.087], [4.743, 0.92, 10.859], [1.571, 4.531, 11.521], [1.535, 4.509, 13.476], [3.137, 3.621, 14.096], [3.133, 3.629, 10.837], [0.001, 1.812, 16.606], [0.003, 1.771, 18.494], [1.569, 0.903, 19.107], [1.569, 0.909, 16.04], [0.001, 1.806, 21.606], [-0.0, 1.849, 23.494], [1.571, 0.908, 24.132], [1.568, 0.902, 21.012], [-1.565, 4.527, 16.598], [-1.6, 4.549, 18.486], [-0.003, 3.622, 19.108], [-0.0, 3.617, 15.991], [-1.575, 4.528, 21.615], [-1.572, 4.489, 23.515], [-0.008, 3.62, 24.135], [-0.034, 3.605, 21.048], [3.135, 1.809, 16.623], [3.135, 1.808, 18.518], [4.706, 0.907, 19.099], [4.704, 0.908, 16.045], [3.137, 1.814, 21.59], [3.136, 1.854, 23.482], [4.702, 0.915, 24.142], [4.707, 0.942, 20.993], [1.565, 4.526, 16.602], [1.6, 4.547, 18.494], [3.14, 3.622, 19.091], [3.136, 3.617, 16.05], [1.576, 4.527, 21.624], [1.571, 4.489, 23.576], [3.143, 3.618, 24.14], [3.173, 3.606, 20.983], [0.001, 1.814, 26.644], [0.001, 1.773, 28.526], [1.565, 0.906, 29.138], [1.572, 0.908, 26.086], [-1.57, 4.524, 26.637], [-1.601, 4.548, 28.526], [0.0, 3.621, 29.142], [-0.004, 3.62, 26.039], [3.136, 1.816, 26.661], [3.136, 1.812, 28.558], [4.71, 0.906, 29.133], [4.702, 0.911, 26.093], [1.57, 4.523, 26.63], [1.602, 4.546, 28.522], [3.137, 3.624, 29.129], [3.14, 3.616, 26.038]]}, "run_times": ["r²SCAN+rVV10 relaxation of a strained layer in VASP, 2 runs (32 atoms): 1,011 to 1,068 s each on 16 vCPUs (AMD EPYC, Intel Xeon).", "r²SCAN and HSE06 levels of a strained layer in VASP, 2 runs (32 atoms): 936 to 1,638 s each on 16 vCPUs (AMD EPYC).", "r²SCAN levels of a strained layer, without and with spin–orbit coupling, in VASP, 2 runs (32 atoms): 372 to 524 s each on 16 vCPUs (AMD EPYC).", "r²SCAN relaxation of the superlattice in VASP, 2 runs (96 atoms): 648 to 654 s each on 60 vCPUs (AMD EPYC, Intel Xeon)."]}